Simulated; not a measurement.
{"material": "amorphous La₅₉Hf₂₉Al₁₂ oxide", "family": "amorphous high-κ oxides", "design": {"base": "La", "second": "Hf", "second_percent": 29, "third": "Al", "third_percent": 12, "fourth": null, "fourth_percent": 0, "nitrogen": 0}, "nominal_atomic_percent": {"Al": 4.54, "Hf": 10.96, "La": 22.31, "O": 62.19}, "method": "One cell of this glass, which learned potentials quenched from the melt and DFT then relaxed. One cell's values scatter about the glass's. Springs kept the hot anions from pairing. So fast a quench leaves more disorder than a real glass has, and the composition may really crystallise or unmix. VASP then calculated the cells in r²SCAN+rVV10 at one k-point, without spin. A cell counts as relaxed if no force is over 0.15 eV/Å. A learned potential proposes how the ions follow a strain or a field, and directions in which it slides are pinned. That can leave one cell's modulus a fifth too high. The moduli are Voigt's averages, an upper bound. Neighbours are counted within 1.32 times the cation's usual distance to its three nearest anions, and their means are over the cations. The mean bond length averages each kind of bond's median. The formation energy is from the elements' crystals and molecules, whose runs had their own cutoff and k-meshes, with no correction. The electrons' responses are plain r²SCAN's. The spectrum is of independent electrons on a finer mesh, with the empty bands raised by HSE06's shift. Tauc's line is fitted where α is 30,000 to 200,000 per cm, and no gap is given where it ends well below the cells' lowest transitions. The index is at 633 nm, from ε∞ in a finite field, with that spectrum's dispersion.", "check_against_measurements": {"summary": "Against measurements on dense films and bulk glasses of oxides and oxynitrides, this method's mean error, and its root-mean-square error in a change, were: density 1% low and 5% (45 cases); Young's modulus 18% low and 21% (29 cases); index 1% high and 3% (34 cases); dielectric constant κ 3% low and 37% (76 cases); Tauc gap 13% low and 23% (31 cases, and 1 with no value). Over amorphous materials of all sorts, they were 1% high and 2% for 50 bond lengths, and 1% high and 13% for 53 coordination numbers. No formation energy or thermal conductivity was compared.", "properties": {"density": {"bar": "met", "least_change_taken_as_resolved": "12%"}, "Young's modulus": {"bar": "missed, with an error in a change of 21% (23% among films), against a bar of 11% and 64% for predicting no change", "least_change_taken_as_resolved": "26%"}, "refractive index": {"bar": "missed, with an error in a change of 4.1% among films, against a bar of 3.5% and 19% for predicting no change", "least_change_taken_as_resolved": "7%"}, "dielectric constant κ": {"bar": "missed, with an error in a change of 37% (45% among films), against a bar of 15% and 90% for predicting no change", "least_change_taken_as_resolved": "57%"}, "Tauc gap": {"bar": "missed, with an error in a change of 23%, against a bar of 9% and 39% for predicting no change", "least_change_taken_as_resolved": "26%"}, "mean bond length": {"bar": "missed, with an error in a change of 2.7% among films, against a bar of 2% and 22% for predicting no change", "least_change_taken_as_resolved": "4%"}, "mean coordination number": {"bar": "missed, with an error in a change of 13% (15% among films), against a bar of 10% and 69% for predicting no change", "least_change_taken_as_resolved": "17%"}}}, "known_limit": "In the comparison with measurements, five of nine films with much La or Zr had a calculated κ of 1.6 to 1.8 times the measured one, though two of LaLuO₃ had a third too little. So a rise in κ that comes from adding either may not be real.", "atoms_in_the_cell": {"Al": 5, "Hf": 11, "La": 23, "O": 64}, "density_g_per_cm3": 6.84, "youngs_modulus_gpa": 98.575, "mean_coordination": 6.256, "mean_bond_length_angstrom": 2.319, "formation_energy_ev_per_atom": -3.685, "static_dielectric_constant": 21.356, "refractive_index": 2.035, "tauc_gap_ev": 5.336, "bulk_modulus_gpa": 82.021, "shear_modulus_gpa": 37.922, "electronic_dielectric_constant": 4.023, "hse06_gap_between_levels_at_gamma_ev": 5.109, "failures": [], "structure_from_the_learned_potential": {"cubic_cell_side_angstrom": 11.527, "positions_angstrom": {"Al": [[5.184, 11.035, 5.391], [11.084, 4.811, 1.319], [2.384, 10.037, 6.101], [10.35, 10.126, 3.25], [10.67, 8.144, 5.382]], "Hf": [[11.106, 3.519, 4.311], [6.964, 8.626, 10.072], [3.906, 8.11, 0.926], [8.941, 10.959, 10.406], [4.894, 0.006, 8.227], [10.606, 1.185, 2.142], [5.823, 2.403, 5.956], [10.497, 2.233, 10.564], [5.043, 1.624, 2.883], [8.713, 1.309, 4.998], [10.967, 4.006, 7.952]], "La": [[8.616, 5.527, 10.453], [11.338, 8.645, 0.626], [1.748, 5.988, 6.54], [4.86, 8.119, 4.299], [1.581, 5.637, 10.199], [2.408, 10.579, 2.786], [4.923, 11.326, 11.47], [2.79, 8.947, 9.247], [2.408, 2.214, 5.527], [8.655, 6.618, 2.636], [11.033, 11.263, 6.89], [5.071, 5.132, 0.074], [2.042, 2.779, 1.173], [10.415, 8.072, 8.976], [2.206, 2.122, 9.147], [7.763, 9.083, 6.551], [1.776, 6.367, 3.207], [7.21, 9.971, 2.342], [8.254, 5.297, 6.045], [7.789, 3.036, 1.633], [5.344, 6.117, 7.854], [7.391, 2.656, 8.91], [5.319, 5.046, 3.869]], "O": [[6.337, 9.967, 4.687], [6.771, 7.812, 2.889], [3.364, 6.71, 11.101], [9.467, 2.488, 3.321], [8.762, 7.948, 10.781], [10.736, 5.047, 3.036], [5.926, 4.341, 6.428], [8.901, 11.189, 6.028], [1.623, 0.097, 5.88], [1.296, 5.028, 1.165], [2.729, 9.223, 4.582], [0.862, 7.875, 10.238], [4.441, 2.96, 4.501], [0.711, 1.954, 3.11], [11.362, 2.046, 8.593], [10.726, 3.085, 1.065], [9.627, 0.772, 0.426], [8.263, 9.868, 8.845], [9.243, 11.505, 3.254], [4.671, 9.636, 2.164], [5.258, 3.454, 1.958], [6.138, 0.397, 6.595], [5.704, 7.793, 11.406], [6.268, 4.724, 9.672], [6.357, 0.819, 1.633], [3.134, 6.704, 8.298], [1.421, 9.352, 7.393], [1.469, 4.156, 4.525], [11.515, 5.977, 8.235], [11.064, 4.152, 10.092], [10.648, 1.764, 5.527], [3.083, 3.663, 10.724], [3.219, 9.724, 11.418], [7.282, 7.292, 8.559], [7.614, 4.792, 3.868], [9.102, 7.379, 5.038], [3.544, 0.98, 1.647], [1.555, 3.743, 7.45], [4.14, 0.356, 4.278], [9.545, 8.9, 2.312], [5.365, 9.764, 9.164], [10.33, 6.215, 0.624], [10.517, 4.468, 5.968], [10.143, 8.843, 6.94], [8.548, 3.153, 10.904], [5.815, 1.062, 9.648], [6.726, 1.657, 4.183], [11.105, 9.716, 4.71], [4.174, 1.937, 7.206], [4.115, 10.258, 6.609], [1.913, 8.325, 1.852], [6.277, 7.138, 5.948], [3.159, 0.001, 9.18], [8.974, 4.407, 8.253], [7.857, 2.544, 6.388], [9.13, 1.075, 9.359], [7.412, 5.186, 0.932], [4.144, 6.521, 2.296], [0.46, 7.094, 4.989], [7.255, 10.305, 11.403], [3.534, 6.192, 5.0], [0.887, 1.632, 11.134], [0.032, 10.825, 2.13], [10.688, 10.06, 10.359]]}}, "structure_relaxed_by_dft": {"cubic_cell_side_angstrom": 11.532, "positions_angstrom": {"Al": [[5.172, 11.039, 5.402], [11.095, 4.814, 1.324], [2.371, 10.05, 6.108], [10.36, 10.138, 3.25], [10.682, 8.151, 5.381]], "Hf": [[11.102, 3.53, 4.311], [6.976, 8.624, 10.078], [3.916, 8.102, 0.925], [8.926, 10.979, 10.417], [4.897, 0.002, 8.228], [10.626, 1.194, 2.133], [5.813, 2.402, 5.956], [10.497, 2.227, 10.562], [5.051, 1.629, 2.88], [8.711, 1.318, 4.994], [10.979, 4.002, 7.955]], "La": [[8.617, 5.532, 10.461], [11.341, 8.662, 0.619], [1.744, 5.979, 6.546], [4.868, 8.128, 4.312], [1.571, 5.645, 10.215], [2.406, 10.581, 2.784], [4.919, 11.321, 11.466], [2.802, 8.953, 9.244], [2.398, 2.209, 5.503], [8.654, 6.622, 2.63], [11.018, 11.284, 6.901], [5.074, 5.125, 0.071], [2.055, 2.779, 1.155], [10.436, 8.095, 8.973], [2.202, 2.102, 9.148], [7.768, 9.088, 6.553], [1.788, 6.365, 3.211], [7.214, 9.989, 2.359], [8.262, 5.305, 6.063], [7.809, 3.013, 1.617], [5.35, 6.121, 7.863], [7.392, 2.658, 8.901], [5.327, 5.049, 3.865]], "O": [[6.332, 9.979, 4.693], [6.775, 7.822, 2.909], [3.374, 6.706, 11.101], [9.475, 2.488, 3.317], [8.776, 7.945, 10.789], [10.734, 5.058, 3.037], [5.923, 4.337, 6.448], [8.892, 11.194, 6.017], [1.617, 0.105, 5.886], [1.306, 5.022, 1.18], [2.745, 9.247, 4.587], [0.874, 7.889, 10.248], [4.442, 2.962, 4.497], [0.722, 1.96, 3.115], [11.364, 2.031, 8.592], [10.708, 3.097, 1.063], [9.609, 0.784, 0.432], [8.26, 9.872, 8.855], [9.26, 11.518, 3.261], [4.693, 9.638, 2.142], [5.235, 3.454, 1.951], [6.14, 0.388, 6.602], [5.709, 7.765, 11.389], [6.266, 4.71, 9.673], [6.378, 0.828, 1.633], [3.135, 6.717, 8.287], [1.4, 9.38, 7.407], [1.467, 4.162, 4.528], [11.5, 5.987, 8.244], [11.091, 4.136, 10.088], [10.647, 1.78, 5.537], [3.065, 3.652, 10.717], [3.23, 9.718, 11.423], [7.314, 7.28, 8.565], [7.626, 4.803, 3.893], [9.113, 7.38, 5.044], [3.548, 0.975, 1.656], [1.549, 3.739, 7.469], [4.138, 0.373, 4.296], [9.55, 8.904, 2.316], [5.371, 9.753, 9.162], [10.358, 6.218, 0.609], [10.528, 4.471, 5.976], [10.145, 8.847, 6.934], [8.552, 3.15, 10.903], [5.827, 1.054, 9.648], [6.731, 1.659, 4.183], [11.118, 9.724, 4.707], [4.177, 1.918, 7.21], [4.102, 10.262, 6.623], [1.919, 8.326, 1.846], [6.276, 7.155, 5.958], [3.165, 11.525, 9.192], [8.984, 4.404, 8.257], [7.848, 2.541, 6.393], [9.135, 1.077, 9.35], [7.418, 5.186, 0.943], [4.148, 6.529, 2.297], [0.477, 7.108, 4.997], [7.252, 10.292, 11.42], [3.531, 6.189, 4.998], [0.861, 1.613, 11.162], [0.034, 10.832, 2.119], [10.678, 10.088, 10.366]]}}, "run_times": ["melt and quench on the learned potential PET-MAD-S 1.6, 6 runs (98 to 103 atoms): 5,040 to 12,288 s each on 4 vCPUs (Intel Xeon).", "r²SCAN+rVV10 relaxation in VASP, 6 runs (98 to 103 atoms): 616 to 4,228 s each on 16 vCPUs (AMD EPYC, Intel Xeon).", "r²SCAN response to a field in VASP, 4 runs (98 to 103 atoms): 1,435 to 3,027 s each on 16 vCPUs (AMD EPYC, Intel Xeon).", "r²SCAN+rVV10 force constants in VASP, 4 runs (98 to 103 atoms): 805 to 1,762 s each on 16 vCPUs (AMD EPYC).", "r²SCAN+rVV10 elastic constants in VASP, 6 runs (98 to 103 atoms): 1,482 to 2,753 s each on 16 vCPUs (AMD EPYC, Intel Xeon).", "HSE06 levels in VASP, 4 runs (98 to 103 atoms): 347 to 615 s each on 16 vCPUs (AMD EPYC, Intel Xeon).", "r²SCAN optical spectrum in VASP, 4 runs (98 to 103 atoms): 705 to 1,487 s each on 16 vCPUs (AMD EPYC, Intel Xeon)."]}